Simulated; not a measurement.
{"step": "IrF6* + AlH3* → IrF5* + AlH3F*", "face": "IrAl(110)", "about": "Part of a network of reactions for the thermal atomic layer deposition of IrAl on itself. The slab was cut from the crystal at rev-vdW-DF2's lattice (a = 3.006 Å), and is 6.5 Å thick, with its lowest 50% of atoms held and Al and Ir outermost. In rev-vdW-DF2 it had the lowest surface energy, by only 1 to 3%, of 8 endings of 5 low-index faces that aren't polar, each in its smallest cell, at chemical potentials midway between those of the film's equilibria with its two neighbouring solids. In rev-vdW-DF2's tests of this slab with Cl, CO and an adatom, a finer k-mesh than the energies' moved an energy of adsorption by up to 0.04 eV (2.2%), a wider cell (where the site was the same) by 0.02 eV (1.0%), and more held layers by 0.08 eV (4.1%), where the percentages are of those energies' mean size.", "method": "Plane-wave PAW DFT in our DFT code. rev-vdW-DF2 made the structures and vibrations, from starts that learned potentials proposed, and r²SCAN+rVV10, optB88-vdW and RPBE are single points on those structures. optB88-vdW is close kin to rev-vdW-DF2, so their agreement shows little, and RPBE has no dispersion, so it binds large fragments too weakly. A star marks what is adsorbed. Each fragment is alone in its cell on a clean face, where a film that grows is crowded and rough. Energies are electronic, with no zero-point energy unless they say so. The slab is Al32Ir32, with its lowest 32 atoms held, in a cell of 1.02 nm² by 25 Å, with a dipole correction. Its k-mesh is 2×2 shifted for structures and 3×3 for energies, which are extrapolated from a Gaussian smearing of 0.2 eV. Each energy had a search for lower electronic states. rev-vdW-DF2's also tested for a magnet, and the other methods have spin only where it found one. Reactants and products are each at their lowest found, and apart, from runs that aren't among those timed here. For a metal complex that any cycle doses, a whole silane, H2, O2, O3 and N2O, that is only among the forms in which it lands from the gas.", "search": "The learned potential PET-MAD began 36 scans and 80 guesses with the bonds half made, and refined the lowest.", "known_errors": ["Against 9 binding energies of H, O and small molecules on Ru, Rh and Ir, derived from measurements, the mean absolute error was 0.33 eV (29% of the mean size) in rev-vdW-DF2, 0.49 (43%) in r²SCAN+rVV10, 0.33 (29%) in optB88-vdW and 0.29 (25%) in RPBE. In rev-vdW-DF2, all of them were too strong. RPBE's error is mostly that of NH₃ and two alkanes, which it binds too weakly or not at all. In rev-vdW-DF2, 7 differences between them of over 0.2 eV (0.61 on average) were 25% off, and 100% had the right sign. So rev-vdW-DF2 missed our pass mark (0.2 eV and 25%, with differences under 50% off and 85% right in sign). Trends between faces are barely tested. No measured case had a halogen, a precursor or a large ligand, or was on Mo or a compound.", "In all 26 whole reactions that were checked against tabulated enthalpies (of metal halides, carbonyls and RuO₄), all four methods put the way from the gaseous precursor to the film too far uphill, by a mean 1.6 to 1.9 eV a molecule (47% to 57% of the mean size). Their spread doesn't show this error, and how it's shared among the steps is unknown.", "A random 162 steps were searched again on PET-MAD alone, about three times as hard and from another seed. In rev-vdW-DF2 its top was over 0.1 eV lower (about 14% of a typical barrier) in 24, and that much higher in 11. Only 10 of the lower ones were converged saddles that lead to the products, and those were at most 0.5 eV lower.", "As a test of the program alone, VASP made r²SCAN+rVV10 single points on the same structures for 1099 steps of smaller fragments without spin. Its barriers differed from our DFT code's by a mean 0.004 eV (0.6% of their mean size), and by at most 0.03."], "outcome": "Its barrier is unknown, which doesn't show that the step is slow. The search with the potential found no path from these reactants to these products.", "reaction_energy_eV": {"rev-vdW-DF2": -3.27, "r²SCAN+rVV10": -3.18, "optB88-vdW": -3.23, "RPBE": -3.39, "range": "0.21 eV, 6% of their mean size (0.09 eV without RPBE)", "signs": "agree"}, "notes": ["IrF6* is taken as it lands from the gas, with no full bond from its Ir to the slab. A form with one may be much lower, and may be the one in which it lands on another face."], "doubts": ["Some of these results are doubtful; see the notes after them."], "notes_on_the_results": {"doubts": ["IrF6* moves an atom of the slab by 1.48 Å, so it doesn't simply lie on the face as that was cut."]}, "run_times": ["a search for a fragment's poses with the learned potential PET-MAD (71 atoms): 830 s on 16 vCPUs (AMD EPYC).", "a search for a step's saddles with the learned potential PET-MAD (75 atoms): 1,257 s on 16 vCPUs (AMD EPYC)."]}